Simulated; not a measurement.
{"property": "how strain changes a point defect's energies", "host": "hcp Ru", "formula": "Ru", "defect": "Li on a site of Ru", "symbol": "Li_Ru", "method": "Plane-wave PAW DFT, in a supercell of 96 sites with 6×6×6 k-points, Methfessel–Paxton smearing of 0.2 eV and the defect's own symmetry, at 0 K and without vibrations, dispersion or spin–orbit coupling. It started on that site and was rattled and relaxed, and no other site was searched. PBEsol relaxed the atoms to 0.005 eV/Å without strain, and to 0.01 at each strain of the series. r²SCAN and RPBE each moved the atoms again, without strain. Each method has its own lattice and elastic constants, and its cutoff's middle is 390 eV in PBEsol, 450 eV in r²SCAN and 390 eV in RPBE. Each relaxed cell was searched for lower electronic states of that symmetry. A strained one starts from the unstrained structure and magnetic order, so another form may come lower under strain. Dipoles come from the stress less the perfect supercell's, averaged over the defect's own symmetry.", "known_error": "On about 4×4×4 k-points the main method (PBEsol, or RPBE in Fe, Co and Ni) missed 63 measured volumes of solutes and vacancies in elemental metals by just over 25% of their mean size on average, with every clear sign right, which narrowly fails a mark that was set beforehand. It was worst in iron and for both vacancies that were checked, whose contractions came out about twice the measured ones. No compound was checked. The series' departures from straight lines depend on the k-mesh, and are unsure.", "definitions": "Strain and stress are positive in tension. The conventional cell's a lies along x and its b in the plane of x and y, and tensors are listed as xx, yy, zz, yz, xz and xy. The elastic dipole is minus the formation energy's slope in the strain, with the atoms' chemical potentials fixed. The relaxation volume is that energy's slope in the pressure, where 1 Å³ is 6.24 meV/GPa. It's the crystal's change of volume at a fixed number of sites. An atom's listed neighbours are only its nearest, and may leave out bonds that are over about a tenth longer. Under biaxial strain the crystal is a film on the named plane with a free face, and under uniaxial stress a bar along the named direction with free sides, both by linear elasticity.", "notes": ["In this host the slopes under biaxial strain or uniaxial stress may depend on the k-mesh. In three of eight repeats on a finer k-mesh in non-cubic metals, a single defect's slope under biaxial strain or uniaxial stress moved by 12 to 17%, while its volume held."], "host_crystal": {"space_group": "P6_3/mmc", "a_b_c_Å": {"PBEsol": [2.691, 2.691, 4.247], "r²SCAN": [2.704, 2.704, 4.262], "RPBE": [2.734, 2.734, 4.312]}, "volume_per_atom_Å3": {"PBEsol": 13.32, "r²SCAN": 13.49, "RPBE": 13.96}, "bulk_modulus_GPa": {"PBEsol": 347, "r²SCAN": 338, "RPBE": 296}, "elastic_constants_in_PBEsol_GPa": {"C11": 630, "C12": 203, "C13": 189, "C33": 711, "C44": 209, "C66": 214}}, "structure_in_PBEsol": {"point_group_within_0.04_Å": "-6m2", "in_words": "One Li has 12 Ru at 2.64 to 2.70 Å, and lies on a site of Ru, which in the perfect crystal has 12 neighbours at a mean 2.66 Å.", "nearest_atoms_Å": ["Li 0.00 0.00 0.00", "Ru 1.34 -0.77 2.14", "Ru 1.34 -0.77 -2.14", "Ru 0.00 1.55 2.14", "Ru -1.34 -0.77 2.14", "Ru 0.00 1.55 -2.14", "Ru -1.34 -0.77 -2.14", "Ru -1.35 2.34 0.00", "Ru -2.70 0.00 0.00", "Ru 1.35 -2.34 0.00", "Ru 2.70 0.00 0.00", "Ru -1.35 -2.34 0.00", "Ru 1.35 2.34 0.00"]}, "Bader_charges_and_volumes_in_PBEsol": "Li +0.81 e and 2.8 Å³", "elastic_dipole_eV": {"PBEsol": [-3.5, -3.5, -1.3, 0.0, 0.0, 0.0], "r²SCAN": [-3.3, -3.3, -1.0, 0.0, 0.0, 0.0], "RPBE": [-2.6, -2.6, -0.5, 0.0, 0.0, 0.0]}, "relaxation_volume_Å3": {"PBEsol": -1.3, "r²SCAN": -1.2, "RPBE": -1.1}, "slopes_of_the_formation_energy": {"meV_per_%_of_biaxial_strain": {"(0 0 1)": {"PBEsol": 62, "r²SCAN": 61, "RPBE": 49}}, "meV_per_%_of_strain_under_uniaxial_stress": {"[1 0 0]": {"PBEsol": 23, "r²SCAN": 22, "RPBE": 18}}}, "agreement_of_the_methods": "Each of the defect's volumes and slopes has 3 methods. Of the 3 that aren't close to zero, they agree on every sign, and their range is a median 20% of the largest size.", "series_in_PBEsol": {"hydrostatic_pressure": {"volume_change_%": [-1.5, 0.0, 1.5], "pressure_GPa": [5.41, 0.0, -5.01], "defect": {"change_in_formation_energy_meV": [-49, 0, 35], "mean_distance_from_Li_to_its_12_nearest_Ru_Å": [2.653, 2.671, 2.69]}}, "biaxial_strain_on_(0 0 1)": {"strain_%": [-2.0, -1.0, 0.0, 1.0, 2.0], "stress_GPa": [-16.55, -7.79, 0.0, 6.87, 12.88], "volume_change_per_unit_strain": 1.47, "defect": {"change_in_formation_energy_meV": [-172, -74, 0, 49, 71], "mean_distance_from_Li_to_its_12_nearest_Ru_Å": [2.64, 2.655, 2.671, 2.687, 2.703]}}, "uniaxial_stress_along_[1 0 0]": {"strain_%": [-1.0, 0.0, 1.0], "stress_GPa": [-5.65, 0.0, 5.15], "volume_change_per_unit_strain": 0.54, "defect": {"change_in_formation_energy_meV": [-30, 0, 16], "mean_distance_from_Li_to_its_12_nearest_Ru_Å": [2.665, 2.671, 2.677]}}}, "run_times": ["PBEsol relaxation, in the DFT code (96 atoms): 40 s on 32 vCPUs (AMD EPYC).", "PBEsol relaxation and search for lower states of the perfect supercell, in the DFT code (96 atoms): 78 s on 32 vCPUs (AMD EPYC).", "PBEsol relaxation and search for lower states, in the DFT code (96 atoms): 401 s on 32 vCPUs (AMD EPYC).", "PBEsol relaxations and searches for lower states under strain of the perfect supercell, in the DFT code, 3 runs (96 atoms): 152 to 347 s each on 32 vCPUs (AMD EPYC).", "PBEsol relaxations and searches for lower states under strain, in the DFT code, 3 runs (96 atoms): 687 to 1,282 s each on 32 vCPUs (AMD EPYC).", "r²SCAN relaxation and search for lower states of the perfect supercell, in the DFT code (96 atoms): 107 s on 32 vCPUs (AMD EPYC).", "r²SCAN relaxation and search for lower states, in the DFT code (96 atoms): 537 s on 32 vCPUs (AMD EPYC).", "RPBE relaxation and search for lower states of the perfect supercell, in the DFT code (96 atoms): 71 s on 32 vCPUs (AMD EPYC).", "RPBE relaxation and search for lower states, in the DFT code (96 atoms): 439 s on 32 vCPUs (AMD EPYC)."]}